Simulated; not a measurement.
{"formula": "Cs2AgSbCl6", "space_group": "Fm-3m", "property": "the band gap in the modified Becke–Johnson potential, a semilocal stand-in for a hybrid", "method": {"name": "the mBJ potential, starting from the crystal as relaxed in r²SCAN+rVV10", "program": "VASP 6.6.1", "run_in": "mBJ", "in_general": "Tran and Blaha's potential (2009) is made for gaps. It is self-consistent on the ground state's structure and magnetic order, without spin–orbit coupling. In our tests against measured gaps, it erred by 0.2 eV without bias for 29 common s–p semiconductors, where r²SCAN was 0.55 too low. mBJ averaged 0.7 too low for wide-gap insulators, 0.4 for empty d shells and 1.3 for copper(I). Open d shells can be far off. VASP gives the potential and its levels, and our own scripts find the band edges.", "caveats": ["The authors of mBJ fitted its two parameters to the measured band gaps of 23 solids, and this crystal may have been among them."]}, "values": {"band_gap_in_mBJ_in_eV": 2.2, "excess_of_the_least_direct_gap_over_the_band_gap_in_mBJ_in_eV": 0.9}, "structure": {"cell": {"a": 10.616}, "sites": [["Cs", "8c", 0.25, 0.25, 0.25], ["Ag", "4a", 0, 0, 0], ["Sb", "4b", 0.5, 0.5, 0.5], ["Cl", "24e", 0.2512, 0, 0]], "relaxed_in": "r²SCAN+rVV10", "starting_structure": "a measured one from the Crystallography Open Database"}, "notes_on_the_results": {"notes": ["Band gap in mBJ, by VASP, on the structure that r²SCAN+rVV10 gave: 2.20 eV, indirect, from X to L. The least direct gap is 3.10 eV, at a point near k = (0.86, 0.3, 0.26). Here k is in the reciprocal axes of the conventional cell.", "The potential's strength c, which follows from the cell's mean of |∇ρ|/ρ, is 1.34. Becke and Johnson's own potential has c = 1.", "Band gap in r²SCAN+rVV10 itself, by our DFT code in the ground state: 1.56 eV, indirect, from X to L."]}, "run_times": {"this_calculation": ["VASP, mBJ ground state and band-edge search (10 atoms, 3×3×3 k-mesh): 3.1 min on 16 vCPUs (AMD EPYC)."]}}